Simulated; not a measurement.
{"material": "amorphous Ge₄₉Se₃₉S₁₂", "family": "selector and phase-change alloys", "design": {"base": "Ge", "second": "S", "second_percent": 12, "third": "Se", "third_percent": 39, "fourth": null, "fourth_percent": 0}, "nominal_atomic_percent": {"Ge": 49.0, "S": 12.0, "Se": 39.0}, "method": "One cell of this glass, which learned potentials quenched from the melt and DFT then relaxed. One cell's values scatter about the glass's. The melts were cooled under a load, which was chosen to bring six trial glasses near their measured densities. So fast a quench leaves more disorder than a real glass has, and the composition may really crystallise or unmix. VASP then calculated the cells in r²SCAN+rVV10 at one k-point, without spin. A cell counts as relaxed if no force is over 0.15 eV/Å. A learned potential proposes how the ions follow a strain or a field, and directions in which it slides are pinned. That can leave one cell's modulus a fifth too high. The moduli are Voigt's averages, an upper bound. Neighbours are counted within 0.4 Å of the sum of their covalent radii but not across four-membered rings, and their means are over the atoms. The mean bond length averages each kind of bond's median. The formation energy is from the elements' crystals and molecules, whose runs had their own cutoff and k-meshes, with no correction. The electrons' responses are plain r²SCAN's. The spectrum is of independent electrons on a finer mesh, with the empty bands raised by HSE06's shift. Tauc's line is fitted where α is 100,000 to 400,000 per cm. The index is at 1550 nm, from that spectrum alone. The index leaves out the defects' absorption, below the Tauc gap or under 0.25 eV in r²SCAN. A nearly gapless cell's index can be a fifth from the others'.", "check_against_measurements": {"summary": "Against measurements on chalcogenide films and glasses, this method's mean error, and its root-mean-square error in a change, were: density 3% low and 4% (32 cases, and 1 with no value); Young's modulus 14% low and 20% (32 cases); index 7% high and 11% (18 cases); dielectric constant κ 4% high and 24% (8 cases, and 2 with no value); Tauc gap 22% low and 29% (27 cases). Over amorphous materials of all sorts, they were 1% high and 2% for 50 bond lengths, and 1% high and 13% for 53 coordination numbers. Between like materials the Tauc gap did no better than predicting no change. There were too few cases to judge dielectric constant κ. No formation energy or thermal conductivity was compared.", "properties": {"density": {"bar": "met", "least_change_taken_as_resolved": "10%"}, "Young's modulus": {"bar": "missed, with an error in a change of 20%, against a bar of 13% and 44% for predicting no change", "least_change_taken_as_resolved": "22%"}, "refractive index": {"bar": "missed, with an error in a change of 11%, against a bar of 3.5% and 22% for predicting no change", "least_change_taken_as_resolved": "13%"}, "mean bond length": {"bar": "missed, with an error in a change of 2.7% among films, against a bar of 2% and 22% for predicting no change", "least_change_taken_as_resolved": "4%"}, "mean coordination number": {"bar": "missed, with an error in a change of 13% (15% among films), against a bar of 10% and 69% for predicting no change", "least_change_taken_as_resolved": "17%"}}, "failed": {"Tauc gap, between like materials": "an error in a change of 29%, against a bar of 9% and 24% for predicting no change"}}, "atoms_in_the_cell": {"Ge": 49, "S": 12, "Se": 39}, "density_g_per_cm3": 4.564, "youngs_modulus_gpa": 30.966, "mean_coordination": 2.94, "mean_bond_length_angstrom": 2.454, "formation_energy_ev_per_atom": -0.138, "static_dielectric_constant": 19.329, "refractive_index": 3.435, "tauc_gap_ev": 0.901, "bulk_modulus_gpa": 23.682, "shear_modulus_gpa": 12.077, "electronic_dielectric_constant": 10.312, "hse06_gap_between_levels_at_gamma_ev": 1.121, "failures": [], "structure_from_the_learned_potential": {"cubic_cell_side_angstrom": 13.655, "positions_angstrom": {"Ge": [[0.765, 8.874, 1.924], [4.643, 12.801, 10.833], [6.984, 6.861, 1.184], [4.831, 8.446, 11.756], [1.8, 12.783, 5.445], [5.444, 8.084, 5.382], [7.22, 8.775, 10.771], [10.781, 2.653, 13.475], [2.988, 10.32, 2.934], [4.811, 11.939, 3.837], [6.471, 13.362, 12.535], [1.523, 11.496, 8.703], [12.136, 10.651, 8.865], [9.52, 9.109, 7.264], [11.189, 8.497, 2.94], [12.867, 5.425, 2.541], [9.268, 4.625, 7.907], [4.017, 5.06, 0.297], [13.136, 3.871, 9.167], [10.582, 7.366, 12.296], [12.904, 6.42, 11.732], [12.77, 4.037, 12.623], [10.276, 1.324, 6.04], [3.41, 6.333, 2.487], [0.5, 3.073, 7.009], [12.437, 12.683, 7.27], [2.151, 10.845, 12.49], [7.318, 3.124, 8.289], [10.044, 9.851, 12.636], [8.164, 12.13, 5.91], [2.568, 5.186, 5.756], [4.73, 5.895, 8.287], [4.198, 2.794, 10.682], [9.32, 11.651, 2.523], [2.691, 13.195, 0.93], [2.346, 5.79, 11.157], [0.353, 1.214, 5.301], [13.225, 8.123, 5.57], [8.433, 6.871, 6.887], [7.286, 13.059, 1.311], [9.247, 5.839, 0.207], [12.613, 13.043, 12.841], [4.946, 10.949, 7.103], [7.148, 2.956, 0.171], [7.216, 0.675, 9.026], [7.624, 3.816, 4.651], [8.386, 10.303, 9.175], [1.026, 1.815, 1.301], [7.044, 12.037, 8.057]], "S": [[5.627, 6.499, 12.885], [8.375, 1.443, 1.264], [1.59, 12.334, 3.285], [3.708, 7.323, 9.994], [1.376, 10.821, 6.545], [0.362, 10.099, 9.998], [12.327, 7.496, 1.25], [3.858, 4.7, 4.021], [1.346, 7.003, 3.23], [0.649, 11.821, 0.36], [4.885, 0.872, 9.338], [6.146, 3.5, 6.447]], "Se": [[9.002, 7.127, 10.482], [3.172, 7.346, 6.479], [4.21, 13.145, 5.957], [9.103, 9.156, 2.139], [2.591, 13.358, 11.846], [0.184, 5.037, 5.657], [0.601, 13.614, 8.843], [3.954, 10.932, 0.709], [6.152, 4.458, 1.769], [4.877, 8.181, 2.848], [8.518, 4.121, 12.29], [11.712, 8.451, 7.969], [12.876, 10.003, 3.696], [10.804, 4.171, 9.689], [7.56, 6.403, 4.704], [12.342, 0.984, 1.137], [3.811, 10.98, 9.347], [11.181, 6.943, 4.693], [1.212, 7.525, 12.584], [11.861, 0.791, 4.363], [6.924, 10.839, 4.301], [6.12, 4.207, 10.067], [10.168, 10.843, 5.673], [0.313, 6.164, 9.485], [5.179, 1.874, 12.955], [8.266, 0.496, 11.176], [10.621, 0.536, 8.201], [7.692, 10.058, 12.826], [1.624, 2.294, 3.646], [0.75, 4.29, 0.716], [8.316, 0.624, 4.895], [10.124, 3.754, 5.837], [6.518, 7.625, 8.116], [11.017, 11.451, 0.464], [2.841, 3.408, 7.377], [5.366, 0.233, 2.576], [10.326, 11.146, 10.476], [10.484, 4.335, 1.694], [0.285, 2.653, 11.019]]}}, "structure_relaxed_by_dft": {"cubic_cell_side_angstrom": 13.672, "positions_angstrom": {"Ge": [[0.774, 8.906, 1.839], [5.14, 12.396, 10.88], [7.007, 7.065, 1.31], [4.747, 8.422, 11.73], [1.734, 12.847, 5.36], [5.294, 8.327, 5.565], [7.182, 8.77, 10.827], [10.709, 2.623, 13.48], [2.918, 10.45, 2.881], [4.823, 11.968, 3.789], [6.553, 13.548, 12.633], [1.498, 11.38, 8.529], [12.093, 10.644, 8.859], [9.502, 9.008, 7.347], [11.231, 8.529, 2.878], [12.863, 5.413, 2.527], [9.285, 4.557, 7.88], [4.078, 5.157, 0.428], [13.043, 3.827, 9.189], [10.568, 7.382, 12.34], [12.884, 6.403, 11.765], [12.698, 4.028, 12.638], [10.29, 1.277, 6.055], [3.388, 6.426, 2.627], [0.425, 3.12, 7.032], [12.411, 12.656, 7.254], [2.209, 10.783, 12.412], [7.345, 3.049, 8.219], [10.036, 9.833, 12.643], [8.138, 12.058, 5.865], [2.516, 5.369, 5.908], [4.752, 5.754, 8.33], [4.285, 2.612, 10.74], [9.57, 11.81, 2.417], [2.857, 13.251, 0.581], [2.284, 5.597, 11.203], [0.364, 1.3, 5.26], [13.234, 8.136, 5.495], [8.377, 6.794, 6.961], [7.486, 13.216, 1.292], [9.219, 5.944, 0.284], [12.667, 13.147, 12.738], [4.921, 10.885, 7.021], [7.201, 3.095, 0.334], [7.38, 0.654, 9.093], [7.672, 3.847, 4.593], [8.296, 10.251, 9.185], [1.034, 1.839, 1.271], [7.027, 12.033, 8.035]], "S": [[5.64, 6.609, 13.013], [8.433, 1.656, 1.539], [1.569, 12.511, 3.199], [3.721, 7.084, 10.053], [1.163, 10.855, 6.339], [0.317, 10.083, 9.948], [12.354, 7.482, 1.199], [3.828, 4.826, 4.196], [1.302, 7.091, 3.259], [0.742, 11.967, 0.209], [5.101, 0.715, 9.512], [6.178, 3.325, 6.367]], "Se": [[9.012, 7.17, 10.493], [3.053, 7.536, 6.627], [4.141, 13.098, 5.944], [9.162, 9.304, 2.141], [2.917, 13.141, 11.653], [0.133, 5.157, 5.764], [0.645, 13.547, 8.753], [4.008, 10.903, 0.655], [6.177, 4.612, 1.921], [4.799, 8.313, 3.036], [8.441, 4.256, 12.363], [11.716, 8.414, 7.996], [12.891, 10.051, 3.626], [10.726, 4.121, 9.744], [7.521, 6.409, 4.786], [12.338, 1.017, 1.08], [3.627, 10.63, 9.077], [11.154, 6.987, 4.641], [1.227, 7.47, 12.571], [11.876, 0.737, 4.38], [6.914, 10.807, 4.225], [6.134, 4.155, 9.992], [10.134, 10.729, 5.761], [0.248, 6.103, 9.54], [5.271, 1.982, 13.11], [8.426, 0.609, 11.259], [10.667, 0.564, 8.248], [7.688, 10.022, 12.869], [1.562, 2.452, 3.612], [0.717, 4.297, 0.681], [8.335, 0.561, 4.9], [10.176, 3.718, 5.801], [6.491, 7.541, 8.235], [11.147, 11.437, 0.373], [2.752, 3.562, 7.529], [5.528, 0.239, 2.619], [10.237, 11.134, 10.471], [10.487, 4.372, 1.69], [0.169, 2.573, 11.021]]}}, "run_times": ["melt and quench on a learned NEP in LAMMPS, and an anneal on PET-MAD-S 1.6, 6 runs (100 atoms): 925 to 1,633 s each on 4 vCPUs (AMD EPYC).", "r²SCAN+rVV10 relaxation in VASP, 6 runs (100 atoms): 623 to 1,367 s each on 16 vCPUs (AMD EPYC, Intel Xeon).", "r²SCAN response to a field in VASP, 4 runs (100 atoms): 2,146 to 3,378 s each on 16 vCPUs (AMD EPYC).", "r²SCAN+rVV10 force constants in VASP, 4 runs (100 atoms): 416 to 755 s each on 16 vCPUs (AMD EPYC, Intel Xeon).", "r²SCAN+rVV10 elastic constants in VASP, 6 runs (100 atoms): 882 to 4,423 s each on 16 vCPUs (AMD EPYC).", "HSE06 levels in VASP, 4 runs (100 atoms): 154 to 251 s each on 16 vCPUs (AMD EPYC).", "r²SCAN optical spectrum in VASP, 4 runs (100 atoms): 363 to 701 s each on 16 vCPUs (AMD EPYC, Intel Xeon)."]}